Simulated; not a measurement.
{"formula": "C2H3N3S", "space_group": "P2_1/c", "property": "relaxed structure and formation energy", "method": {"name": "r²SCAN+rVV10", "program": "dft", "known_error": "On molecular and organic crystals with hydrogen in our tests, none with a Hubbard U, it put 14 formation energies 0.1 eV per atom below their measured enthalpies, and made volumes 5% too small, on average. Its competing phases and elements may have used any of our builds. Put on one zero, their energies agreed within 0.13 meV per atom in nine of ten, but about one magnetic run in fifty ended in another state."}, "notes": ["The hull is built from a list of measured and predicted phases of these elements, in the same method. Most of those were relaxed by a learned potential and then loosely by DFT, which in a few left the potential's cell as it was.", "The formation energy leaves out zero-point energy, which matters with so much hydrogen, and in our tests those of compounds rich in N–H bonds lay 0.06 to 0.19 eV per atom below their measured enthalpies.", "The cohesive energy is relative to free atoms, and not to free molecules.", "An organic compound can lie far above the hull and still keep, since its bonds change only over high barriers.", "The groups are judged by their atoms' distances, and leave out bonds to metals.", "A label such as C1 counts that element's sites, in the structure's order.", "The formation energy is relative to graphite, H₂ molecules, N₂ molecules and orthorhombic S₈.", "Our list of phases has no other structure of this formula, so none was compared.", "In a crystal of molecules, the gap in r²SCAN+rVV10 was typically 35 to 45% narrower than by G₀W₀ in our tests."], "values": {"formation_energy_eV_per_atom": 0.027, "energy_above_hull_meV_per_atom": 223, "cohesive_energy_eV_per_atom": 4.41, "band_gap_eV": 3.63, "gap_is_direct": false, "least_direct_gap_eV": 3.65, "density_g_per_cm3": 1.73, "volume_Å3_per_atom": 10.78, "magnetic_order": "none", "covalent_groups_of_non_metals_per_formula_unit": {"C2H3N3S": 1}, "dimensions_of_bonding": 0, "is_polar": false, "nearest_neighbours_Å": {"H–N": 1.02, "C–H": 1.08, "C–N": 1.29, "C–S": 1.73}, "neighbours": {"C1": "1 H at 1.08 Å, 1 N at 1.29 Å and 1 S at 1.73 Å (N–C–S 114°)", "C2": "2 N at 1.33 Å (125° apart) and 1 S at 1.75 Å", "H1": "1 C at 1.08 Å", "H2 and H3": "1 N at 1.02 to 1.03 Å, facing 1 N at 1.89 to 1.93 Å (N–H···N 173 to 175°)", "N1 and N2": "1 C at 1.29 to 1.33 Å and 1 N at 1.36 Å (C–N–N 112 to 114°)", "N3": "2 H at 1.02 and 1.03 Å (122° apart) and 1 C at 1.33 Å", "S": "2 C at 1.73 and 1.75 Å (87° apart)"}, "lowest_mixture_of_other_formulas": [{"formula": "C3H6N6", "space_group": "P2_1/c", "share_of_atoms": 0.389, "formation_energy_eV_per_atom": -0.23}, {"formula": "(NH4)2S5", "space_group": "P2_1/c", "share_of_atoms": 0.333, "formation_energy_eV_per_atom": -0.3, "structure_is_from": "the Materials Project"}, {"formula": "C", "share_of_atoms": 0.144}, {"formula": "N2", "space_group": "P4_2/mnm", "share_of_atoms": 0.133, "formation_energy_eV_per_atom": -0.047, "structure_is_from": "the Materials Project"}], "energy_above_that_mixture_meV_per_atom": 223}, "measured": ["The calculation began from the structure of COD 2014395 (doi:10.1107/S0108270105040126).", "Measured: volume 11.33 Å³/atom (120 K, diffraction)."], "structure": {"cell": {"a": 5.468, "b": 13.285, "c": 6.304, "beta": 122.04}, "sites": [["C", "4e", 0.1091, 0.1706, -0.0012], ["C", "4e", 0.3527, 0.5916, 0.679], ["H", "4e", 0.3048, 0.2093, 0.0433], ["H", "4e", 0.2665, 0.073, 0.4938], ["H", "4e", 0.3017, 0.0084, 0.7583], ["N", "4e", 0.078, 0.1231, 0.1624], ["N", "4e", 0.1838, 0.5783, 0.4339], ["N", "4e", 0.3827, 0.0546, 0.6794], ["S", "4e", 0.1895, 0.6639, 0.8025]], "relaxed_in": "r²SCAN+rVV10", "before_relaxation": {"source": "a measured one from the Crystallography Open Database", "space_group": "P2_1/c", "cell": {"a": 5.572, "b": 13.457, "c": 6.519, "beta": 123.46}, "sites": [["C", "4e", 0.1015, 0.1707, 0.0026], ["C", "4e", 0.3563, 0.5927, 0.6746], ["H", "4e", 0.26, 0.209, 0.031], ["H", "4e", 0.2808, 0.0705, 0.5231], ["H", "4e", 0.3103, 0.0178, 0.7485], ["N", "4e", 0.0786, 0.1246, 0.1651], ["N", "4e", 0.1874, 0.5792, 0.4341], ["N", "4e", 0.3751, 0.0564, 0.6828], ["S", "4e", 0.2005, 0.6638, 0.7954]]}}, "notes_on_the_results": {"notes": ["DFT reaches this structure both by itself and after a learned potential has taken the relaxation's first steps. No distortion of lower symmetry was looked for, except any that an order of spins or orbitals brings, so the crystal may be unstable against one.", "The strongest bonds, judged by their lengths, form separate C₂H₃N₃S groups, and the shortest contact between those is H–N at 1.89 Å. Between atoms other than H it is N–N at 2.91 Å.", "The relaxed crystal is itself among the listed phases, and the Materials Project or the COD lists a sample in its space group.", "No moments survive from a start with parallel spins.", "The band gap is indirect, from a point near k = (0.11, 0, −0.4) to a point near k = (0.46, 0, −0.37). The least direct gap lies at a point near k = (0.44, 0, −0.3). Here k is in the reciprocal axes of the conventional cell."]}, "run_times": {"relaxation_and_ground_state": ["The learned potential PET-MAD, first guess at the structure, which DFT may not use (36 atoms): 13 s on 4 vCPUs (Intel Xeon).", "r²SCAN+rVV10 single point, 2 runs (36 atoms, 24 k-points, spin-polarised): 11 s each on 16 vCPUs (AMD EPYC).", "r²SCAN+rVV10 relaxation, 4 runs (36 atoms): from 12 s (20 k-points, 6 steps) to 21 s (24 k-points, 14 steps) on 16 vCPUs (AMD EPYC), summing to 61 s.", "r²SCAN+rVV10 single point with band energies, 2 runs (36 atoms, 24 k-points): 10 s (bands at 50 k-points) and 14 s (bands at 80 k-points) on 16 vCPUs (AMD EPYC).", "Together these used 29 vCPU-minutes."]}}